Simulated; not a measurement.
{"formula": "BaIrO3", "space_group": "Cmcm", "property": "a calculation that gave no result", "of": {"calculation": "magnetocrystalline anisotropy", "settings": {"functional": "r2SCAN", "self-consistent": false}}, "method": {"name": "magnetocrystalline anisotropy, for the crystal as relaxed in r²SCAN", "program": "dft"}, "notes": ["The remaining notes are on the crystal's structure and ground state.", "Without a U, r²SCAN can turn an insulating oxide or halide with moments into a metal.", "r²SCAN can give a metal moments that are too large, or that the real one lacks, and can choose the wrong order."], "caution": "The crystal's structure or ground state is in some doubt; see the notes after the results.", "structure": {"cell": {"a": 3.29, "b": 10.733, "c": 7.642}, "sites": [["Ba", "4c", 0, 0.2482, 0.25], ["Ir", "4a", 0, 0, 0], ["O", "4c", 0, 0.9455, 0.25], ["O", "8f", 0, 0.3879, 0.5402]], "relaxed_in": "r²SCAN", "starting_structure": "a calculated one from the Alexandria database"}, "ground_state": {"method": "r²SCAN", "program": "dft", "energy_above_hull_meV_per_atom": 76, "magnetic_order": "antiferromagnetic", "kind_of_order_is_decided_in_this_method": false}, "notes_on_the_results": {"notes": ["The anisotropy is not settled, since the spins' response to spin–orbit coupling could not be solved.", "The remaining notes are on the crystal's structure and ground state.", "The crystal lies 76 meV per atom above another structure of this formula, one from our own calculations in space group Pnma.", "Another structure of this formula, a measured one (COD 4124001) in space group C2/m, lies 65 meV per atom below the crystal.", "The magnetic order is undecided, since the lowest states are too close to rank with confidence.", "The moments vanish in a run with spin–orbit coupling, so the magnetic order that is given may exist only without it."]}, "run_times": {"this_calculation": ["r²SCAN single point with force-theorem magnetic anisotropy, stopped by an error (20 atoms, 160 k-points, spin-polarised): 56 s on 16 vCPUs (AMD EPYC)."]}}